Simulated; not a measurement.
{"formula": "V3Si", "space_group": "Pm-3n", "property": "relaxed structure and ground state", "method": {"name": "rVV10", "program": "VASP 6.6.1", "in_general": "The crystal is relaxed with density functional theory in VASP, a plane-wave PAW code, using rVV10, a nonlocal van der Waals functional, with spin. DFT starts from a learned potential's guess (PET-MAD or PET-OMat) where that lies near the starting structure, and from the starting structure too where the guess goes far. A few collinear magnetic orders are tried wherever a moment survives, and the relaxation keeps the starting symmetry unless such an order lowers it. All this is at 0 K, for perfectly ordered crystals, without zero-point energy, spin–orbit coupling or a Hubbard U. VASP gives the energies, forces and stresses, and our own optimiser moves the atoms and the cell, with the stress corrected for the finite cutoff."}, "values": {"volume_Å3_per_atom": 13.09, "density_g_per_cm3": 5.74, "formation_energy_eV_per_atom": -0.402, "band_gap_eV": 0.0, "magnetic_order": "none"}, "structure": {"cell": {"a": 4.713}, "sites": [["V", "6c", 0.25, 0, 0.5], ["Si", "2a", 0, 0, 0]], "relaxed_in": "rVV10", "starting_structure": "a measured one from the Crystallography Open Database", "before_relaxation": {"space_group": "Pm-3n", "cell": {"a": 4.732}, "sites": [["V", "6c", 0.25, 0, 0.5], ["Si", "2a", 0, 0, 0]]}}, "measured": ["Measured at an unlisted temperature: a = 4.732 Å (Kitchingman et al., Journal of Applied Crystallography 12, 473, 1979; COD 2300555). The relaxed volume is 1.2% smaller."], "notes_on_the_results": {"notes": ["Relaxed V₃Si: space group Pm-3n, 8 atoms in the primitive cell, 13.09 Å³ per atom, 5.74 g/cm³", "Neighbours: V has 10 V (2 at 2.36 and 8 at 2.89 Å) and 4 Si at 2.63 Å. Si has 12 V at 2.63 Å [icosahedron].", "Formation energy: −0.402 eV per atom, from bcc V (space group Im-3m) and Si (space group Fd-3m).", "Magnetism: no moments. No lower state came from starting with parallel or opposed spins. The first, coarse run had moments, which died in the relaxation.", "Band gap (rVV10): none, so it is a metal. The density of states at the Fermi level, averaged over about 0.1 eV, is 1.92 per eV per atom."]}, "run_times": {"this_calculation": ["VASP, rVV10 single point, 8 runs (8 atoms): from 38 s (256 k-points, light settings) to 1.8 min (256 k-points, spin-polarised, light settings) on 16 vCPUs, summing to 8.9 min.", "VASP, rVV10 single point, 3 runs (16 atoms, 128 k-points, spin-polarised, light settings): 2.8 to 6.0 min each on 32 vCPUs, summing to 12 min.", "The learned potential PET-OMat, finite-difference Hessian to precondition DFT's relaxation, 2 runs (8 atoms): 13 to 16 s each on 4 vCPUs (Intel Xeon).", "VASP, rVV10 relaxation, 2 runs (8 atoms, 256 k-points, spin-polarised, 3 steps): 2.4 to 3.2 min each on 16 vCPUs (Intel Xeon).", "VASP, rVV10 single point with band energies (8 atoms, 500 k-points, bands at 72 k-points): 1.9 min on 16 vCPUs (AMD EPYC).", "Together these used 11 vCPU-hours."]}}